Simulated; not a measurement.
{"material": "amorphous As₈Se₉₂", "family": "infrared chalcogenide glasses", "design": {"base": "Se", "second": "As", "second_percent": 8, "third": null, "third_percent": 0, "fourth": null, "fourth_percent": 0}, "nominal_atomic_percent": {"As": 8.0, "Se": 92.0}, "method": "One cell of this glass, which learned potentials quenched from the melt and DFT then relaxed. One cell's values scatter about the glass's. The melts were cooled under a load, which was chosen to bring six trial glasses near their measured densities. So fast a quench leaves more disorder than a real glass has, and the composition may really crystallise or unmix. VASP then calculated the cells in r²SCAN+rVV10 at one k-point, without spin. A cell counts as relaxed if no force is over 0.15 eV/Å. A learned potential proposes how the ions follow a strain or a field, and directions in which it slides are pinned. That can leave one cell's modulus a fifth too high. The moduli are Voigt's averages, an upper bound. Neighbours are counted within 0.4 Å of the sum of their covalent radii but not across four-membered rings, and their means are over the atoms. The mean bond length averages each kind of bond's median. The formation energy is from the elements' crystals and molecules, whose runs had their own cutoff and k-meshes, with no correction. The electrons' responses are plain r²SCAN's. The spectrum is of independent electrons on a finer mesh, with the empty bands raised by HSE06's shift. Tauc's line is fitted where α is 100,000 to 400,000 per cm. The index is at 1550 nm, from that spectrum alone. The index leaves out the defects' absorption, below the Tauc gap or under 0.25 eV in r²SCAN. A nearly gapless cell's index can be a fifth from the others'.", "check_against_measurements": {"summary": "Against measurements on chalcogenide films and glasses, this method's mean error, and its root-mean-square error in a change, were: density 3% low and 4% (32 cases, and 1 with no value); Young's modulus 14% low and 20% (32 cases); index 7% high and 11% (18 cases); dielectric constant κ 4% high and 24% (8 cases, and 2 with no value); Tauc gap 22% low and 29% (27 cases). Over amorphous materials of all sorts, they were 1% high and 2% for 50 bond lengths, and 1% high and 13% for 53 coordination numbers. Between like materials the Tauc gap did no better than predicting no change. There were too few cases to judge dielectric constant κ. No formation energy or thermal conductivity was compared.", "properties": {"density": {"bar": "met", "least_change_taken_as_resolved": "10%"}, "Young's modulus": {"bar": "missed, with an error in a change of 20%, against a bar of 13% and 44% for predicting no change", "least_change_taken_as_resolved": "22%"}, "refractive index": {"bar": "missed, with an error in a change of 11%, against a bar of 3.5% and 22% for predicting no change", "least_change_taken_as_resolved": "13%"}, "mean bond length": {"bar": "missed, with an error in a change of 2.7% among films, against a bar of 2% and 22% for predicting no change", "least_change_taken_as_resolved": "4%"}, "mean coordination number": {"bar": "missed, with an error in a change of 13% (15% among films), against a bar of 10% and 69% for predicting no change", "least_change_taken_as_resolved": "17%"}}, "failed": {"Tauc gap, between like materials": "an error in a change of 29%, against a bar of 9% and 24% for predicting no change"}}, "atoms_in_the_cell": {"As": 8, "Se": 92}, "density_g_per_cm3": 4.185, "youngs_modulus_gpa": 12.28, "mean_coordination": 2.08, "mean_bond_length_angstrom": 2.369, "formation_energy_ev_per_atom": 0.062, "static_dielectric_constant": 7.959, "refractive_index": 2.62, "tauc_gap_ev": 1.542, "bulk_modulus_gpa": 10.424, "shear_modulus_gpa": 4.71, "electronic_dielectric_constant": 6.778, "hse06_gap_between_levels_at_gamma_ev": 1.628, "failures": [], "structure_from_the_learned_potential": {"cubic_cell_side_angstrom": 14.588, "positions_angstrom": {"As": [[0.416, 14.511, 8.512], [12.028, 8.032, 5.836], [11.538, 9.987, 13.052], [3.36, 2.851, 1.926], [0.737, 3.703, 13.353], [10.567, 7.831, 8.986], [2.181, 0.459, 13.889], [5.737, 9.303, 8.728]], "Se": [[11.38, 0.045, 10.096], [0.605, 0.929, 3.363], [11.261, 10.322, 5.691], [5.721, 8.758, 2.545], [8.901, 0.781, 3.534], [12.993, 3.07, 13.577], [2.556, 1.871, 10.446], [6.742, 11.976, 14.122], [4.668, 8.868, 12.711], [3.581, 10.496, 13.967], [9.373, 6.495, 4.045], [0.387, 6.304, 6.35], [1.15, 8.673, 9.369], [6.883, 3.974, 14.086], [2.802, 1.586, 3.92], [9.315, 7.945, 11.008], [14.36, 8.4, 5.471], [13.439, 0.934, 14.464], [2.558, 11.759, 12.256], [7.376, 2.658, 9.182], [7.737, 0.906, 10.7], [6.361, 6.937, 1.225], [13.752, 1.89, 4.931], [13.375, 13.722, 6.932], [2.829, 7.335, 12.31], [6.93, 1.477, 7.143], [3.612, 13.87, 12.321], [0.546, 5.226, 0.639], [11.096, 1.685, 2.227], [8.178, 11.463, 3.256], [3.935, 4.086, 13.227], [4.801, 5.627, 9.534], [14.326, 4.116, 9.878], [5.222, 9.447, 6.383], [13.947, 11.796, 10.434], [10.615, 5.444, 9.21], [11.841, 12.381, 13.111], [12.924, 11.416, 4.389], [10.34, 14.061, 4.858], [11.559, 7.249, 3.603], [2.272, 0.484, 7.038], [9.925, 1.299, 11.462], [9.874, 2.049, 0.332], [9.605, 10.188, 11.609], [0.136, 14.508, 12.776], [6.613, 14.443, 4.453], [0.044, 12.012, 5.831], [10.265, 13.229, 0.032], [0.631, 5.089, 4.377], [1.317, 12.424, 9.262], [4.495, 2.609, 11.512], [7.921, 10.206, 8.244], [7.774, 9.245, 3.682], [6.559, 6.042, 7.931], [5.479, 6.229, 5.906], [9.555, 3.593, 6.337], [3.693, 5.09, 2.765], [1.224, 8.902, 11.721], [5.341, 13.14, 8.151], [0.123, 8.942, 1.99], [8.956, 8.387, 7.201], [4.912, 2.545, 6.565], [9.634, 14.181, 7.049], [0.039, 12.591, 1.392], [9.896, 7.551, 0.198], [10.612, 9.728, 0.661], [2.734, 6.076, 0.804], [7.656, 7.877, 14.105], [4.934, 11.382, 9.661], [2.213, 13.378, 1.15], [7.604, 4.58, 11.865], [14.556, 10.514, 0.268], [5.231, 0.536, 0.314], [0.149, 5.442, 11.763], [11.131, 1.183, 8.081], [7.213, 12.393, 5.261], [5.693, 2.213, 1.924], [6.0, 13.145, 1.425], [5.74, 4.03, 4.959], [2.395, 8.818, 2.562], [9.568, 4.167, 4.072], [1.816, 3.571, 8.964], [13.411, 8.412, 9.195], [13.18, 3.997, 4.012], [2.849, 9.387, 6.212], [8.349, 13.431, 13.287], [3.535, 13.152, 6.627], [2.668, 10.534, 4.186], [6.212, 6.35, 11.227], [11.509, 4.667, 7.177], [12.722, 10.688, 8.821], [8.973, 4.25, 0.596]]}}, "structure_relaxed_by_dft": {"cubic_cell_side_angstrom": 14.613, "positions_angstrom": {"As": [[0.174, 14.514, 8.431], [11.933, 8.143, 5.921], [11.375, 10.156, 13.269], [2.958, 2.799, 1.829], [0.746, 3.817, 12.944], [10.265, 8.08, 9.272], [2.201, 0.33, 13.765], [5.713, 9.527, 8.704]], "Se": [[11.403, 14.613, 10.336], [0.291, 0.836, 3.404], [11.376, 10.47, 5.571], [5.776, 9.113, 2.48], [9.548, 0.862, 3.441], [13.09, 3.06, 13.002], [3.228, 1.497, 9.609], [6.996, 12.193, 14.572], [5.005, 8.932, 12.29], [3.922, 10.27, 13.839], [9.156, 6.5, 4.542], [0.143, 6.382, 6.889], [1.098, 8.711, 9.42], [7.067, 3.881, 14.079], [2.451, 1.642, 3.885], [8.757, 8.643, 11.068], [14.305, 8.324, 5.603], [13.49, 1.023, 14.112], [2.594, 11.55, 12.371], [6.654, 1.608, 9.915], [7.901, 0.192, 11.191], [6.283, 7.179, 1.277], [13.561, 1.86, 5.047], [13.299, 13.552, 6.836], [3.277, 7.266, 11.89], [7.025, 1.468, 6.344], [3.681, 13.634, 12.349], [0.541, 5.66, 14.502], [11.395, 2.125, 2.419], [8.37, 11.635, 3.531], [4.219, 3.991, 12.463], [5.653, 5.14, 9.369], [0.283, 3.763, 9.348], [5.146, 9.562, 6.375], [13.759, 11.915, 10.51], [9.879, 5.694, 9.29], [11.823, 12.534, 13.478], [13.07, 11.347, 4.179], [10.504, 13.911, 4.885], [11.297, 7.215, 3.792], [2.048, 0.433, 6.98], [9.975, 1.302, 11.633], [10.169, 2.507, 0.519], [9.601, 10.754, 11.73], [0.197, 14.434, 12.565], [6.498, 0.064, 4.445], [0.115, 12.011, 5.701], [10.615, 13.233, 0.744], [0.852, 4.927, 5.225], [1.151, 12.544, 9.446], [4.723, 1.991, 11.587], [7.787, 10.636, 8.128], [7.778, 9.445, 3.796], [7.019, 5.696, 7.452], [5.35, 6.251, 5.967], [9.957, 3.358, 6.579], [3.105, 5.116, 2.5], [1.417, 8.629, 11.778], [5.13, 13.209, 7.971], [0.221, 8.82, 1.912], [8.978, 8.842, 7.278], [4.936, 2.523, 6.552], [9.674, 14.298, 7.033], [14.612, 12.508, 1.184], [9.858, 7.619, 0.426], [10.387, 9.875, 0.828], [2.828, 6.019, 0.32], [7.699, 7.834, 14.127], [4.729, 11.57, 9.596], [2.122, 13.427, 1.13], [8.199, 4.523, 12.062], [0.123, 10.364, 0.165], [5.163, 0.488, 0.435], [0.326, 5.315, 11.092], [11.282, 1.057, 8.233], [6.94, 12.529, 5.285], [5.341, 2.305, 1.914], [5.63, 13.089, 1.658], [4.964, 4.116, 4.853], [2.495, 8.761, 2.514], [9.101, 4.22, 4.441], [2.569, 3.559, 8.811], [13.382, 8.449, 9.446], [13.461, 4.097, 4.307], [2.775, 9.263, 6.191], [8.589, 13.866, 14.349], [3.29, 13.109, 6.507], [2.588, 10.441, 4.181], [6.83, 6.177, 11.102], [11.325, 4.957, 7.506], [12.73, 10.675, 8.832], [8.74, 4.405, 1.011]]}}, "run_times": ["melt and quench on a learned NEP in LAMMPS, and an anneal on PET-MAD-S 1.6, 6 runs (100 atoms): 980 to 1,199 s each on 4 vCPUs (AMD EPYC, Intel Xeon).", "r²SCAN+rVV10 relaxation in VASP, 6 runs (100 atoms): 389 to 2,600 s each on 16 vCPUs (AMD EPYC, Intel Xeon).", "r²SCAN response to a field in VASP, 4 runs (100 atoms): 1,420 to 2,636 s each on 16 vCPUs (AMD EPYC, Intel Xeon).", "r²SCAN+rVV10 force constants in VASP, 4 runs (100 atoms): 351 to 512 s each on 16 vCPUs (AMD EPYC).", "r²SCAN+rVV10 elastic constants in VASP, 6 runs (100 atoms): 729 to 1,267 s each on 16 vCPUs (AMD EPYC).", "HSE06 levels in VASP, 4 runs (100 atoms): 146 to 219 s each on 16 vCPUs (AMD EPYC).", "r²SCAN optical spectrum in VASP, 4 runs (100 atoms): 452 to 950 s each on 16 vCPUs (AMD EPYC, Intel Xeon)."]}